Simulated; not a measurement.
{"material": "amorphous Ga₀.₉Ti₀.₁O₁.₁₃N₀.₂₈ on Ge", "family": "amorphous insulators on silicon, germanium and other cubic channels", "design": {"channel": "Ge", "host": "Ga", "guest": "Ti", "share": 0.1, "nitrogen": 0.2}, "what": "one cell of amorphous Ga₀.₉Ti₀.₁O₁.₁₃N₀.₂₈", "formula": "Ga46Ti5N14O58", "method": "Quenched from the melt with the learned potential PET-MAD, which also gave the vibrations, and relaxed with its cell in r²SCAN (our DFT code). The gap with vibrations is from one snapshot, so its difference from the gap at rest is noisy. A gap is at Γ. It passes over one filled level for every 20 anions, and up to as many empty ones that are spread over fewer than ten atoms. The optical permittivity is from r²SCAN in VASP.", "check_against_measurements": {"summary": "This method failed its check, against internal photoemission from one group on 12 channels and photoemission from seven groups on silicon. Between channels, a change in the insulator's conduction edge over the channel's valence edge was 0.68 eV off (root mean square), where 0.5 was allowed and predicting no change gives 0.70. A change of insulator was 0.69 eV off for electrons, against 0.64, and 0.87 for holes, against 0.92. Without silica, both were about twice as far off as predicting no change. Against internal photoemission, the conduction edges of insulators other than silica lay 0.5 eV too low on silicon, on average, and 0.5 eV too high on germanium. Barriers for holes were 0.7 eV too high on average, and Al₂O₃'s and HfO₂'s on silicon 0.9 to 2.3 eV too high. Nine of the alloy channels weren't compared, SiGe among them. The channel's gap, which the barrier for electrons subtracts, is unchecked, as are the density, the permittivity and the bonds.", "properties": {}}, "caveats": ["By our own rule, a cell is partly crystallised if its cations' strongest Bragg peak is over half a perfect crystal's. Glassy ones have 0.15 to 0.4 of it, and some lie between.", "The hybrid's gaps of these glasses can miss those of real films by about 2 eV either way. Silica's is 9.9 eV against a measured 8.9 (Afanas'ev and Stesmans, 2000)."], "quench_ps": 15.0, "partly_crystallised": false, "density_g_cm3": 4.828, "optical_permittivity_zz": 3.991, "gap_ev": {"r2scan": 2.266, "hse06": 3.205, "dielectric_dependent_pbe0": 3.942, "dielectric_dependent_pbe0_with_vibrations": 3.679}, "cations": {"Ga": {"anions_around": 4.261, "median_bond_angstrom": 1.895}, "Ti": {"anions_around": 5.0, "median_bond_angstrom": 1.908}}, "largest_force_left_ev_angstrom": 0.038, "structure_from_learned_potential": {"lattice_angstrom": [[11.613, 0.0, 0.0], [0.0, 11.613, 0.0], [0.0, 0.0, 11.613]], "sites_fractional": [["Ga", 0.9373, 0.1322, 0.0894], ["O", 0.3213, 0.2654, 0.5556], ["O", 0.312, 0.1383, 0.8057], ["O", 0.0806, 0.1849, 0.061], ["Ga", 0.8673, 0.1965, 0.3275], ["Ga", 0.7793, 0.4797, 0.3622], ["O", 0.7493, 0.2566, 0.8702], ["Ga", 0.4785, 0.2137, 0.1347], ["Ga", 0.5206, 0.4203, 0.2537], ["Ga", 0.9844, 0.9892, 0.8692], ["Ga", 0.4553, 0.8293, 0.4115], ["O", 0.0267, 0.9476, 0.4852], ["O", 0.5546, 0.9626, 0.444], ["O", 0.3999, 0.3571, 0.1653], ["O", 0.8853, 0.2308, 0.4816], ["Ga", 0.6021, 0.6427, 0.7699], ["Ga", 0.4609, 0.7173, 0.2106], ["O", 0.6651, 0.4229, 0.0393], ["Ga", 0.159, 0.6266, 0.5777], ["Ga", 0.2115, 0.3878, 0.9147], ["N", 0.6839, 0.0368, 0.8461], ["Ga", 0.9447, 0.6342, 0.4595], ["O", 0.656, 0.9951, 0.0796], ["O", 0.1417, 0.995, 0.9305], ["O", 0.7958, 0.6303, 0.0962], ["O", 0.4369, 0.4345, 0.3859], ["O", 0.6559, 0.6312, 0.9192], ["Ti", 0.232, 0.1055, 0.0063], ["O", 0.0575, 0.5652, 0.7008], ["O", 0.6507, 0.5063, 0.2469], ["Ti", 0.162, 0.7001, 0.2964], ["O", 0.6495, 0.8095, 0.7305], ["O", 0.107, 0.2981, 0.5833], ["Ga", 0.7793, 0.7408, 0.6366], ["O", 0.4619, 0.7912, 0.5679], ["O", 0.55, 0.207, 0.4682], ["O", 0.7276, 0.128, 0.3658], ["N", 0.314, 0.3911, 0.7874], ["O", 0.503, 0.0125, 0.6651], ["Ga", 0.061, 0.8601, 0.6144], ["Ga", 0.5882, 0.8931, 0.5876], ["N", 0.0455, 0.8584, 0.7821], ["N", 0.5677, 0.7593, 0.3185], ["Ga", 0.6557, 0.8831, 0.8768], ["Ga", 0.5703, 0.0886, 0.3515], ["Ga", 0.4225, 0.7036, 0.9517], ["Ti", 0.2477, 0.4121, 0.1724], ["Ga", 0.8176, 0.6577, 0.9368], ["Ga", 0.3514, 0.7674, 0.6798], ["Ga", 0.8984, 0.6886, 0.2057], ["O", 0.1625, 0.3121, 0.247], ["O", 0.3731, 0.0427, 0.0069], ["O", 0.1221, 0.8671, 0.3052], ["N", 0.8451, 0.8512, 0.2419], ["O", 0.7898, 0.1986, 0.0858], ["Ga", 0.1208, 0.1606, 0.2365], ["O", 0.6983, 0.3929, 0.4822], ["O", 0.9385, 0.7391, 0.587], ["Ga", 0.7297, 0.3324, 0.1527], ["Ga", 0.8417, 0.203, 0.7533], ["O", 0.9071, 0.9983, 0.0115], ["N", 0.4738, 0.0784, 0.2208], ["O", 0.3286, 0.8911, 0.7824], ["O", 0.2223, 0.0592, 0.1653], ["Ga", 0.1844, 0.9526, 0.4379], ["Ga", 0.9722, 0.9362, 0.313], ["O", 0.7821, 0.8199, 0.9595], ["Ga", 0.6365, 0.58, 0.0825], ["Ga", 0.793, 0.908, 0.0929], ["N", 0.0593, 0.6732, 0.172], ["O", 0.9583, 0.1069, 0.7734], ["O", 0.2445, 0.7325, 0.953], ["O", 0.7262, 0.1742, 0.6428], ["Ga", 0.2363, 0.3757, 0.6395], ["O", 0.672, 0.6198, 0.6186], ["Ga", 0.4961, 0.9533, 0.0702], ["O", 0.9126, 0.4785, 0.4809], ["Ga", 0.1955, 0.8591, 0.8636], ["Ga", 0.7116, 0.4072, 0.8897], ["N", 0.8247, 0.641, 0.351], ["Ga", 0.6062, 0.1144, 0.7322], ["Ti", 0.9691, 0.4637, 0.8036], ["O", 0.5134, 0.2412, 0.7513], ["O", 0.332, 0.9314, 0.3868], ["Ga", 0.7127, 0.2268, 0.4952], ["O", 0.4942, 0.4389, 0.6054], ["Ga", 0.3467, 0.0265, 0.6996], ["Ga", 0.1241, 0.6417, 0.0277], ["O", 0.2453, 0.5291, 0.2711], ["Ga", 0.9975, 0.7034, 0.7725], ["N", 0.4334, 0.6549, 0.7821], ["Ga", 0.3957, 0.5129, 0.7101], ["O", 0.2838, 0.2662, 0.9922], ["O", 0.393, 0.8572, 0.1563], ["O", 0.3412, 0.6989, 0.3468], ["O", 0.1973, 0.4928, 0.0348], ["Ga", 0.651, 0.4643, 0.6144], ["O", 0.1759, 0.1115, 0.3845], ["O", 0.5974, 0.2809, 0.2259], ["Ga", 0.6828, 0.1351, 0.9725], ["O", 0.6293, 0.4657, 0.7718], ["O", 0.5312, 0.2153, 0.9844], ["O", 0.0663, 0.3679, 0.8635], ["N", 0.9675, 0.0961, 0.2532], ["Ga", 0.3413, 0.9874, 0.2392], ["O", 0.8949, 0.356, 0.7015], ["O", 0.8501, 0.485, 0.902], ["N", 0.0994, 0.6414, 0.4255], ["Ga", 0.3279, 0.5488, 0.4128], ["O", 0.2274, 0.0336, 0.5922], ["O", 0.5155, 0.8417, 0.9503], ["Ga", 0.9575, 0.3488, 0.5528], ["O", 0.7268, 0.8335, 0.5164], ["Ti", 0.4086, 0.2468, 0.8584], ["O", 0.0071, 0.6332, 0.9187], ["Ga", 0.1947, 0.1746, 0.5238], ["O", 0.8415, 0.6786, 0.7747], ["Ga", 0.7205, 0.7758, 0.3575], ["Ga", 0.4568, 0.3245, 0.5029], ["N", 0.2818, 0.5214, 0.5721], ["O", 0.835, 0.3502, 0.2714], ["N", 0.4761, 0.62, 0.0856], ["N", 0.2032, 0.7749, 0.6112]]}, "structure_after_r2scan": {"lattice_angstrom": [[11.503, 0.272, -0.047], [0.272, 11.806, 0.357], [-0.047, 0.357, 11.593]], "sites_fractional": [["Ga", 0.9257, 0.1234, 0.0871], ["O", 0.3303, 0.2745, 0.5431], ["O", 0.3041, 0.1396, 0.7925], ["O", 0.0687, 0.1697, 0.0463], ["Ga", 0.873, 0.1934, 0.3314], ["Ga", 0.7817, 0.4801, 0.3577], ["O", 0.7511, 0.2526, 0.8764], ["Ga", 0.4673, 0.2296, 0.1396], ["Ga", 0.5058, 0.4501, 0.2276], ["Ga", 0.9834, 0.9823, 0.8729], ["Ga", 0.4655, 0.8434, 0.4139], ["O", 0.0273, 0.9484, 0.4834], ["O", 0.5526, 0.9718, 0.4446], ["O", 0.381, 0.3706, 0.1577], ["O", 0.894, 0.2239, 0.4843], ["Ga", 0.609, 0.636, 0.7734], ["Ga", 0.4624, 0.7188, 0.2177], ["O", 0.6782, 0.4256, 0.042], ["Ga", 0.162, 0.6259, 0.5865], ["Ga", 0.2117, 0.3894, 0.9162], ["N", 0.667, 0.0357, 0.8557], ["Ga", 0.951, 0.6277, 0.4595], ["O", 0.6387, 0.9894, 0.0852], ["O", 0.1422, 0.9824, 0.9314], ["O", 0.8087, 0.6275, 0.1007], ["O", 0.4431, 0.45, 0.3757], ["O", 0.6666, 0.63, 0.9228], ["Ti", 0.2214, 0.1007, 0.9991], ["O", 0.0583, 0.5652, 0.7118], ["O", 0.6537, 0.5106, 0.2474], ["Ti", 0.1621, 0.718, 0.2989], ["O", 0.6506, 0.811, 0.7288], ["O", 0.117, 0.2929, 0.5847], ["Ga", 0.7836, 0.7394, 0.635], ["O", 0.4614, 0.8014, 0.5716], ["O", 0.5579, 0.2158, 0.4785], ["O", 0.729, 0.137, 0.3703], ["N", 0.318, 0.3881, 0.7902], ["O", 0.5048, 0.0163, 0.664], ["Ga", 0.057, 0.8538, 0.6126], ["Ga", 0.588, 0.8973, 0.5905], ["N", 0.0407, 0.8578, 0.7807], ["N", 0.5663, 0.7578, 0.3277], ["Ga", 0.6547, 0.8795, 0.8703], ["Ga", 0.5673, 0.1077, 0.3612], ["Ga", 0.4246, 0.6894, 0.9532], ["Ti", 0.226, 0.4124, 0.178], ["Ga", 0.8279, 0.6635, 0.9414], ["Ga", 0.3554, 0.7654, 0.6844], ["Ga", 0.9018, 0.6918, 0.2092], ["O", 0.1348, 0.305, 0.2254], ["O", 0.3744, 0.0457, 0.9941], ["O", 0.1171, 0.8761, 0.3026], ["N", 0.841, 0.8511, 0.2441], ["O", 0.774, 0.1877, 0.0944], ["Ga", 0.1165, 0.154, 0.2251], ["O", 0.7103, 0.3967, 0.4881], ["O", 0.9409, 0.7354, 0.5816], ["Ga", 0.7239, 0.3229, 0.1603], ["Ga", 0.8402, 0.203, 0.7575], ["O", 0.8994, 0.9939, 0.0131], ["N", 0.4577, 0.1083, 0.2441], ["O", 0.3305, 0.8882, 0.7806], ["O", 0.2243, 0.0559, 0.1594], ["Ga", 0.1828, 0.9646, 0.4329], ["Ga", 0.9643, 0.9356, 0.3118], ["O", 0.7778, 0.8198, 0.965], ["Ga", 0.6533, 0.5787, 0.0875], ["Ga", 0.7835, 0.9078, 0.0925], ["N", 0.0641, 0.6831, 0.1766], ["O", 0.9596, 0.1059, 0.7788], ["O", 0.2502, 0.7273, 0.9557], ["O", 0.7286, 0.1734, 0.6477], ["Ga", 0.2443, 0.3689, 0.6408], ["O", 0.6816, 0.6195, 0.6236], ["Ga", 0.4908, 0.9409, 0.0434], ["O", 0.9302, 0.4719, 0.4725], ["Ga", 0.1951, 0.8544, 0.8566], ["Ga", 0.7242, 0.4041, 0.8954], ["N", 0.8264, 0.6389, 0.3526], ["Ga", 0.6029, 0.1158, 0.7283], ["Ti", 0.9679, 0.45, 0.788], ["O", 0.5096, 0.2404, 0.7535], ["O", 0.3259, 0.9197, 0.3767], ["Ga", 0.7206, 0.2318, 0.4979], ["O", 0.503, 0.4415, 0.6035], ["Ga", 0.3476, 0.0259, 0.6996], ["Ga", 0.1266, 0.6464, 0.0348], ["O", 0.2212, 0.5052, 0.2894], ["Ga", 0.0036, 0.7019, 0.7806], ["N", 0.4386, 0.6445, 0.7844], ["Ga", 0.4015, 0.5071, 0.7105], ["O", 0.2764, 0.2556, 0.9878], ["O", 0.4039, 0.8653, 0.1563], ["O", 0.3307, 0.6862, 0.3235], ["O", 0.1888, 0.4931, 0.031], ["Ga", 0.659, 0.4672, 0.6166], ["O", 0.1752, 0.1197, 0.3785], ["O", 0.5818, 0.3017, 0.224], ["Ga", 0.6688, 0.1339, 0.9767], ["O", 0.6358, 0.4655, 0.7759], ["O", 0.5237, 0.2219, 0.9898], ["O", 0.0733, 0.3583, 0.8535], ["N", 0.9648, 0.0925, 0.2506], ["Ga", 0.3553, 0.9953, 0.2355], ["O", 0.8921, 0.3499, 0.6939], ["O", 0.8627, 0.48, 0.8952], ["N", 0.1058, 0.6538, 0.4321], ["Ga", 0.3157, 0.544, 0.4101], ["O", 0.2392, 0.0357, 0.5797], ["O", 0.5149, 0.8249, 0.9435], ["Ga", 0.9647, 0.3382, 0.5485], ["O", 0.7253, 0.8337, 0.5128], ["Ti", 0.4017, 0.2352, 0.8588], ["O", 0.0019, 0.6544, 0.9358], ["Ga", 0.2106, 0.1811, 0.5129], ["O", 0.8457, 0.6874, 0.7785], ["Ga", 0.7217, 0.7758, 0.3595], ["Ga", 0.4662, 0.3396, 0.4955], ["N", 0.2839, 0.517, 0.5742], ["O", 0.8336, 0.3457, 0.2728], ["N", 0.4848, 0.6123, 0.1017], ["N", 0.2005, 0.7648, 0.6334]]}, "run_times": ["r²SCAN and HSE06 on the channel's crystal in our DFT code (8 atoms): 44 s on 16 vCPUs (Intel Xeon).", "melt, quench and vibrations of the glass with PET-MAD, 6 runs (123 atoms): 1,016 to 3,246 s each on 4 vCPUs (AMD EPYC, Intel Xeon).", "r²SCAN relaxation of the glass in our DFT code, 6 runs (123 atoms): 162 to 761 s each on 16 vCPUs (AMD EPYC, Intel Xeon).", "levels of the glass in our DFT code, once with HSE06 and twice with dielectric-dependent PBE0, 6 runs (123 atoms): 412 to 1,396 s each on 16 vCPUs (AMD EPYC, Intel Xeon).", "melt and quench of the insulator on the channel with PET-MAD, 10 runs (254 atoms): 1,051 to 1,537 s each on 16 vCPUs (AMD EPYC).", "r²SCAN relaxation of the stack in our DFT code, 10 runs (254 atoms): 310 to 582 s each on 16 vCPUs (AMD EPYC, Intel Xeon)."]}